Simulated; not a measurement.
{"formula": "CsNbB2O6", "space_group": "Pmn2_1", "property": "surface energy and band edges", "of": {"face": "(0 1 0)", "termination": "O, with Cs at 0.37 Å and Nb at 1.79 Å beneath it as cut"}, "method": {"name": "r²SCAN on a slab, with HSE06 for the band edges that are marked so", "program": "dft", "known_error": "In our tests on ten faces, ionisation energies were on average 0.4 eV off in HSE06 and 0.8 in r²SCAN, and up to 1.1 and 1.7 too low (MgO), and seven faces' affinities 0.3 and 0.4 eV off on average, and up to 0.9 and 1.2; the surface energy is untested."}, "notes": ["The cut isn't flat, but goes round some atoms.", "The cut breaks 8.1 Cs–O (3.12 to 3.19 Å) and 2.7 Nb–O (2.20 Å) bonds per nm², for the two new faces together.", "The slab is bare and stoichiometric. A learned potential (PET-OMat) chose its cut and starting positions, from which r²SCAN relaxed it, with its middle held. A reconstruction may have been missed.", "The remaining notes are on the crystal's structure and ground state.", "In a wide-gap oxide of Ti, V, Nb, Ta, Mo or W, the gap in r²SCAN is typically 0 to 15% below the measured edge of absorption, by our tests."], "values": {"surface_energy_J_per_m2": 0.36, "ionisation_energy_eV": 6.07, "electron_affinity_eV": 2.26, "ionisation_energy_hse06_eV": 6.84, "electron_affinity_hse06_eV": 2.03, "gap_at_face_eV": 3.81, "tensile_surface_stress_averaged_over_directions_N_per_m": 0.6, "outer_atoms_move_out_from_slab_middle_A": {"O": -0.07}}, "structure": {"cell": {"a": 7.579, "b": 3.996, "c": 9.766}, "sites": [["Cs", "2a", 0, 0.0305, 0], ["Nb", "2a", 0, 0.3859, 0.3897], ["B", "4b", 0.1632, 0.5111, 0.678], ["O", "2a", 0, 0.5346, 0.7439], ["O", "2a", 0, 0.937, 0.3889], ["O", "4b", 0.1765, 0.4408, 0.5429], ["O", "4b", 0.191, 0.4346, 0.2551]], "relaxed_in": "r²SCAN", "starting_structure": "a measured one from the Crystallography Open Database", "slab": {"atoms": 100, "thickness_A": 20.0, "surface_cell": {"a": 7.58, "b": 9.77, "gamma": 90.0}}}, "ground_state": {"method": "r²SCAN", "program": "dft", "energy_above_hull_meV_per_atom": 0, "magnetic_order": "none"}, "run_times": {"this_property": ["The learned potential PET-OMat, first guess at the structure, which DFT may not use (20 atoms): 11 s on 4 vCPUs (AMD EPYC).", "The learned potential PET-OMat, screening and relaxations of candidate slabs, 2 runs (at most 128 atoms): 6.7 min (1 face) and 22 min (14 faces) on 16 vCPUs (AMD EPYC).", "r²SCAN relaxation in a fixed cell, 6 runs (cell with vacuum): from 29 s (60 atoms, 4 k-points, 11 steps) to 95 s (100 atoms, 4 k-points, 13 steps) on 16 vCPUs (AMD EPYC), summing to 6.3 min.", "r²SCAN single point, 8 runs (cell with vacuum): from 15 s (60 atoms, 4 k-points) to 53 s (100 atoms, 9 k-points) on 16 vCPUs (AMD EPYC), summing to 4.0 min.", "r²SCAN single point, 3 runs: from 13 s (20 atoms, 63 k-points) to 38 s (60 atoms, 4 k-points, cell with vacuum) on 4 vCPUs (AMD EPYC), summing to 68 s.", "r²SCAN single point with band energies, 3 runs (100 atoms, 9 k-points, bands at 14 k-points, cell with vacuum): 81 to 99 s each on 16 vCPUs (AMD EPYC), summing to 4.4 min.", "r²SCAN single point with band energies, 2 runs (20 atoms, bands at 1 k-point): 12 s (20 k-points) and 13 s (32 k-points) on 4 vCPUs (AMD EPYC).", "HSE06 single point with band energies (20 atoms, 20 k-points, bands at 4 k-points): 19 s on 16 vCPUs (AMD EPYC).", "HSE06 single point, 3 runs (60 atoms, 4 k-points, cell with vacuum): 48 to 84 s each on 16 vCPUs (AMD EPYC), summing to 3.6 min.", "Together these used 13 vCPU-hours.", "These runs were for 3 cuts of its faces together."]}}